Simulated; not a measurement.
{"material": "amorphous Si₆₁Al₃₉ oxynitride with 26% N", "nominal_atomic_percent": {"Al": 15.02, "N": 15.99, "O": 45.51, "Si": 23.49}, "how_its_cells_were_made": "The learned potential PET-MAD-S 1.6 cooled 6 melts of about 100 atoms (starting temperature 3900 to 4200 K) at 86 to 92 K/ps, with its pressure corrected to DFT's, to 45% of their starting temperature, and then to 300 K in a few ps. VASP, in r²SCAN+rVV10 without spin, then relaxed each glass's atoms and volume at 0 K. Springs kept the hot anions from pairing. So fast a quench leaves more disorder than a real glass has, and the composition may really crystallise or unmix.", "cells": 6, "density": {"method": "The volume that VASP's r²SCAN+rVV10 gave after the learned potential's quench.", "known_error": "It was 4% from the measured density (root mean square) in 45 oxide glasses and dense films.", "g_per_cm3": 2.82}, "thermal_conductivity": {"method": "Calculated by the harmonic theory of Allen and Feldman, in r²SCAN+rVV10 without spin, by our plane-wave PAW DFT code. That relaxed each cell's atoms again at its volume, to 0.003 eV/Å, and found its force constants by perturbation theory, at 500 eV and Γ. They were interpolated to 4×4×4 wavevectors, with the long-ranged forces of the Born charges. A mode's diffusivity sums its couplings to the others by the heat flux, and we gave that sum's delta function a Gaussian's standard deviation of 1.6 meV, which is four spacings of the lower half of the modes. The modes have Bose–Einstein statistics, and the structure is frozen at every temperature. Anharmonicity, the long free paths of sound waves, any electrons' heat and a film's interfaces are left out.", "known_error": "It usually reads low, and it failed its check on films. For about 55 bulk oxide glasses at room temperature, it gave a median 0.8 of the measured value, and 0.65 to 1.1 for eight in ten. About a quarter of those were measured as diffusivities, which we multiplied by our own heat capacities. For 19 oxide and nitride films the median was 0.8 too, but that range was 0.5 to 1.6, and it predicted the changes between one laboratory's films no better than assuming none. In–Zn and In–Ga–Zn oxides read 0.45 to 0.75, and no oxide of Hf or Zr could be checked. Other temperatures are nearly unchecked, and the cold values can be much lower still, as Si₃N₄'s was at 100 K.", "numerical_tests": "In tests on three to fourteen oxide cells each, other k-points, a higher cutoff or HSE06 moved the value at 300 K by under 2%. Twice the atoms moved Al₂O₃'s by 2%, and SiO₂'s by −1 ± 8%. VASP's force constants, with our own sum, agreed within 3% in two cells.", "cautions": ["Some of these results are doubtful; see the notes after them."], "at_300_k_w_per_m_k": 1.17, "its_standard_error_over_the_cells": 0.03, "by_cell_at_300_k_w_per_m_k": {"1": 1.25, "2": 1.15, "3": 1.23, "4": 1.21, "5": 1.05, "6": 1.15}, "thermal_diffusivity_at_300_k_mm2_per_s": 0.561, "by_temperature_w_per_m_k": {"100 K": 0.482, "150 K": 0.739, "200 K": 0.93, "250 K": 1.07, "300 K": 1.17, "400 K": 1.31, "500 K": 1.4, "600 K": 1.45}, "notes_on_the_results": {"cautions": ["In cells 1 and 4, halving or doubling the Gaussian changes the value at 100 K by 10 to 11%."]}}, "minimum_thermal_conductivity": {"method": "Cahill and Pohl's formula, for comparison, with the speeds of sound from Voigt's averages of VASP's r²SCAN+rVV10 elastic constants. For those a learned potential proposed how the ions follow a strain.", "known_error": "For about 75 oxides and nitrides, the value at 300 K was a median 1.0 times the measured one, and 0.7 to 1.6 for eight in ten. Such cells' Young's moduli average about a fifth under the measured ones, so the speeds are probably a tenth low.", "longitudinal_and_transverse_speeds_km_per_s": [7.89, 4.49], "at_300_k_w_per_m_k": 1.4, "at_high_temperature_w_per_m_k": 1.8}, "thermodynamics": {"method": "Our harmonic sums over the same r²SCAN+rVV10 modes of our DFT code, at constant volume.", "known_error": "They weren't checked against measurements. They leave out anharmonicity, expansion, the glass transition and the configurational entropy.", "heat_capacity_j_per_g_k": {"100 K": 0.22, "150 K": 0.382, "200 K": 0.523, "250 K": 0.643, "300 K": 0.742, "400 K": 0.888, "500 K": 0.983, "600 K": 1.05}, "vibrational_entropy_at_300_k_j_per_k_and_mole_of_atoms": 12.5, "zero_point_energy_mev_per_atom": 101.0}, "vibrations": {"method": "Our sums over the same harmonic r²SCAN+rVV10 modes and Allen–Feldman diffusivities of our DFT code, with the cells pooled. A participation ratio is 1 where all atoms share a mode's energy equally.", "known_error": "They weren't checked against measurements. In four cells of various glasses, VASP's wavenumbers agreed within about 5 cm⁻¹ (root mean square). So small a cell describes the lowest band poorly, and overstates a localised mode's participation ratio.", "columns": ["per cent of the modes", "their mean diffusivity in mm²/s", "per cent of the conductivity at 300 K", "their mean participation ratio at Γ", "per cent of the infrared intensity at Γ, by the Born charges of every cell"], "by_wavenumber_per_cm": {"0 to 100": [2.6, 1.303, 9.9, 0.36, 0.2], "100 to 200": [10.2, 0.797, 23.2, 0.48, 0.9], "200 to 300": [13.3, 0.65, 22.7, 0.46, 2.3], "300 to 400": [13.9, 0.573, 18.8, 0.48, 5.0], "400 to 500": [11.9, 0.446, 10.9, 0.46, 10.1], "500 to 600": [8.9, 0.385, 5.9, 0.42, 8.3], "600 to 700": [8.2, 0.33, 3.8, 0.36, 8.4], "700 to 800": [7.3, 0.234, 1.9, 0.28, 11.9], "800 to 900": [6.5, 0.189, 1.1, 0.19, 14.3], "900 to 1000": [6.0, 0.176, 0.7, 0.15, 14.0], "1000 to 1100": [6.3, 0.208, 0.6, 0.14, 15.3], "1100 to 1200": [4.1, 0.249, 0.4, 0.12, 7.6], "1200 to 1300": [0.8, 0.131, 0.0, 0.03, 1.4], "1300 to 1400": [0.1, 0.021, 0.0, 0.02, 0.2], "1400 to 1500": [0.1, 0.016, 0.0, 0.01, 0.2]}}, "dielectric_response": {"method": "Perturbation theory in r²SCAN+rVV10 by our DFT code, on a shifted 2×2×2 mesh, with the ions' part from the harmonic modes at Γ. One soft mode can dominate that part in a cell, so these are medians over every cell.", "known_error": "These weren't themselves checked against measurements. In 356 oxide cells both constants were a median 2% above those of a method in VASP, whose static constant erred by about 25% against measured oxides. That one was 1.6 to 1.8 times too high for five of nine films with much La or Zr, and only 0.4 to 0.6 of the four highest measured constants, those of Nb₂O₅, SrTa₂O₆, LaLuO₃ and a bismuth borate.", "electronic_dielectric_constant": 2.92, "static_dielectric_constant": 6.82, "mean_born_charges_e": {"Al": 2.79, "N": -2.14, "O": -1.83, "Si": 3.21}}, "run_times": ["r²SCAN+rVV10 relaxation, perturbation theory with a field and Allen–Feldman sums in our DFT code, 6 runs (99 to 101 atoms): 342 to 474 s each on 16 vCPUs (AMD EPYC)."]}